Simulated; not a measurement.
{"formula": "CsNaPdSb2", "space_group": "Cmcm", "property": "Bader charges", "method": {"name": "r²SCAN+rVV10, with Bader's analysis of the density", "program": "our DFT code", "known_error": "In our tests on over 100 crystals, our DFT code's and VASP's mean charges of an element differed by 0.01 e in the median, and by about 0.3 e at most, in perchlorates, where our DFT code's match a calculation with all the electrons."}, "notes": ["A Bader charge is not an oxidation state: in a salt it's usually smaller, and in an alloy it also counts how the atoms share the space.", "Our own script averages the atoms' charges, and gives any maximum of the density on a bond between two like atoms of a non-metal or metalloid to those atoms.", "The values leave out spin–orbit coupling.", "The remaining notes are on the crystal's structure and ground state.", "Without spin–orbit coupling, a narrow gap in r²SCAN+rVV10 of a compound of Sb, Te, Hg or Tl can be too wide as well as too narrow."], "structure": {"cell": {"a": 7.445, "b": 13.508, "c": 6.239}, "sites": [["Cs", "4c", 0, 0.3972, 0.25], ["Na", "4c", 0, 0.8105, 0.25], ["Pd", "4a", 0, 0, 0], ["Sb", "8g", 0.187, 0.1227, 0.25]], "relaxed_in": "r²SCAN+rVV10", "starting_structure": "a calculated one, made by putting other elements into a structure from the Materials Project or the Crystallography Open Database and relaxing it with the learned potential PET-OMat"}, "values": {"mean_charges_e": {"Cs": 0.69, "Na": 0.83, "Pd": -0.56, "Sb": -0.48}, "mean_basin_volumes_Å3": {"Cs": 37.2, "Na": 11.1, "Pd": 24.6, "Sb": 42.0}}, "ground_state": {"method": "r²SCAN+rVV10", "program": "our DFT code", "energy_above_hull_meV_per_atom": 6, "magnetic_order": "none"}, "run_times": {"this_property": ["Our DFT code, r²SCAN+rVV10 single point with Bader charges (10 atoms, 120 k-points): 46 s on 4 vCPUs (Intel Xeon)."]}}